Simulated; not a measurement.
{"film": "amorphous Ga–Zn oxide (Ga:Zn = 1:2)", "defect": "one H in an oxygen vacancy", "method": "Plane-wave PAW DFT in VASP 6.6.1, with the potentials In_d, Ga_d_GW, Zn, O and H, at 450 eV, in a periodic amorphous cell of about 72 metal atoms, made self-consistent at the one k-point (¼, ¼, ¼). Each run begins with a rough one in PBEsol, which in a charged cell gives a BRMIX warning, as it starts from neutral atoms. Every run is a single point at a structure that r²SCAN relaxed in our DFT code, in a cell that a learned potential had quenched. A defect's structure is a minimum from a search about one site. It needn't be the lowest there, nor its charge the stable one. The cell has one defect for about 100 O, and a uniform background cancels any charge. Its O are matched to the perfect film's by the least movement, which also names any vacant site, and a distance from the defect is from the nearest of that site and its H. r²SCAN and LAK are meta-GGAs, and HSE06 is a screened hybrid. A shift is a core electron's binding energy, as XPS sees it, less its element's mean in the perfect cell. An initial-state shift has no hole, and is that of the depth of r²SCAN's 1s level, for the metals too. A shift with the hole comes from the cost in total energy of taking an electron from one atom's O 1s, In 3d, Ga 2p or Zn 2p shell and out of the cell, while the valence electrons relax, without spin, and the atoms and the other core electrons are held. That cost less the 1s level's depth is set against its mean over eight O, or two atoms of that metal, drawn at random from the perfect cell, and the difference is added to the initial-state shift. A defect's cell is aligned with the perfect one on the levels of the half of the atoms that lie furthest from the defect. The atoms described are any hydroxyl's O, the nearest metal to any H on metal and, where electrons are trapped, the nearby metal or pair of metals whose spheres gain most s electrons in r²SCAN. Beside an H, those must also match the metals that hold the electrons in our DFT code. If that leaves no O or no metal, the most changed one is added, which is that within 4 Å whose 1s level the defect moves most, up or down. In, Ga and Zn count as bonded to O within 2.65, 2.35 and 2.5 Å, and to H within 2.45, 2.2 and 2.25, and H to O within 1.3.", "film's_making": "The film is modelled by 7 cubic, periodic and stoichiometric cells of 156 atoms, with no surface and no hydrogen of their own. A learned potential cooled each from a melt, at 30 K/ps from 1,900 to 700 K, at no pressure. Most compositions were cooled more slowly, but those like this one then tend to crystallise. 1 more of this film's cells was dropped for beginning to crystallise. r²SCAN relaxed the cells to zero pressure, though a cube keeps a shear stress of about 1 GPa, and aged them: it put a vacancy (neutral, and +2) or a proton at each O, or a hydride beside each metal atom, relaxed, undid that and relaxed again, and kept any form that was over 0.04 eV lower with no O–O or metal–metal bond. A wider search can still find lower ones. A sputtered or ALD film isn't made so, and its structure may differ.", "known_errors": "An initial-state shift can have the wrong sign beside a defect: in our first 450 or so defects, r²SCAN's hole added 0.4 to 1.0 eV at a hydroxyl, and took 0.3 to 1.0 eV from a metal with trapped electrons, 0.2 ± 0.1 from a hydride's metal and 0.1 ± 0.2 from an O beside a vacancy. Beside a charged defect that was alone, with no free carriers, the shifts would be roughly 0.2 eV higher for each positive charge and lower for each negative one, which can be 100% of them, and that isn't added. The few drawn atoms leave the zero of the shifts with a hole unsure by about 0.04 eV, or 8% of a shift of 0.5 eV. In five defects' cells, a cutoff of 600 eV or four k-points moved r²SCAN's shifts by at most 0.01 eV, or 2% of their mean size. Between gases, such shifts were within about 5% of those of PySCF with all electrons, though each metal had only two or three gases. No larger cell was tried, and no second code has repeated a film.", "lab_check": "Against hydroxyls' measured O 1s shifts in eight crystalline hydroxides and oxyhydroxides, r²SCAN's were 14% (0.16 eV) off on average, mostly too small, which passes our bar of 25%. LAK's and HSE06's were 12% off. In amorphous InGaZnO₄, ZnGa₂O₄ and ZnAl₂O₄, seven separations of O 1s from a metal's line, less the same in that metal's own oxide, were 92% (0.23 eV) off in r²SCAN, which misses that bar, though the sources themselves scatter by 0.1 to 0.3 eV. The shifts of metal–metal bonds in GaSe and InSe had the right sign and were 33% too small, but are too few for a test. No shift at a vacancy or a hydride was checked.", "series": "XPS shifts: single H atoms in oxygen vacancies in amorphous Ga–Zn oxide (Ga:Zn = 1:2)", "cell": {"name": "cell 1, site 123", "atoms_with_no_defect": "Ga24 Zn48 O84", "side_Å": 12.56, "film's_density_g/cm³": 5.14}, "charge": "−1", "hydrogen_is": "H on metal", "metals_about_the_vacant_site_in_the_perfect_film": "GaZn3", "atoms_within_4_Å_of_the_defect_or_described_below,_by_their_numbers_in_this_cell,_xyz_in_Å": "the vacant site: 2.52 2.83 -0.95; H 155: 0.00 0.00 0.00; Zn 66: 2.13 1.63 -0.06; Zn 29: 3.91 2.36 -1.58; Ga 15: 0.66 -0.67 1.33; Zn 33: -0.80 1.23 -0.97; Zn 42: 1.60 2.30 -2.46; Zn 46: 1.39 4.42 -0.33; O 115: 0.38 2.63 0.02; O 84: 1.29 -2.09 0.14; O 93: -0.74 0.48 2.36; O 152: 0.91 4.19 -2.42; O 116: 2.40 0.28 1.34; O 138: 3.00 5.02 0.70; O 133: -2.62 0.97 -0.30; O 94: 0.21 1.03 -2.61; O 73: 5.19 3.78 -0.95; O 107: 3.24 2.19 -3.64; Zn 30: -2.60 -0.17 1.34; Zn 59: -0.15 2.27 1.90; O 103: -1.72 -1.91 1.52; O 77: -1.23 -2.28 -1.51; Ga 23: 0.57 -2.63 -1.44; O 120: 5.16 1.14 -0.66; Zn 48: 4.42 5.55 -0.58; O 90: 3.08 6.01 -1.99; Zn 61: 2.98 3.86 2.31; O 131: 0.80 -1.72 2.89; Zn 47: 5.74 2.51 0.61; O 92: 4.46 2.60 2.22; Zn 44: -2.29 -2.95 0.03; Zn 60: 2.04 5.51 -3.50; Zn 27: 0.64 -0.34 -3.88; O 86: 1.25 3.21 2.79; O 80: 0.12 5.71 0.45", "about_this_form": ["A wider search in r²SCAN has since found a lower form at this site and charge.", "Its H is bonded as at charge +1, and metals nearby trap the two further electrons. Except in Ga-rich films with no In, such forms nearly always lie over their site's form at +1 in HSE06, even with the Fermi level at the conduction edge."], "atoms": [{"line": "O 1s of atom 152", "is": "the most changed O within 4 Å", "neighbours_(and_how_many_O_each_metal_has)": "Ga at 1.86 Å (4 O), Zn at 2.01 Å (3 O), Zn at 2.05 Å (4 O), Zn at 2.15 Å (4 O)", "from_the_defect_Å": 2.57, "in_the_perfect_film": "Ga at 1.82 Å (4 O), Zn at 1.97 Å (4 O), Zn at 1.98 Å (4 O), Zn at 2.40 Å (5 O)", "moved_from_there_Å": 0.27, "initial-state_shift_in_r²SCAN_eV": 0.38, "of_which_the_change_from_the_perfect_film_eV": 0.63, "shift_with_the_hole_eV": {"r²SCAN": 0.15, "LAK": 0.14, "HSE06": 0.14}}, {"line": "Ga 2p of atom 15", "is": "the nearest metal to an H on metal", "neighbours": "O at 1.89, 1.96, 1.98 and 2.08 Å; H at 1.63 Å; nearest metal Ga at 2.96 Å", "from_the_defect_Å": 1.63, "in_the_perfect_film": "O at 1.89, 1.90, 1.91, 1.96 and 2.12 Å; nearest metal Zn at 2.83 Å", "moved_from_there_Å": 0.15, "initial-state_shift_in_r²SCAN_eV": 0.23, "of_which_the_change_from_the_perfect_film_eV": 0.09, "shift_with_the_hole_eV": {"r²SCAN": 0.02, "LAK": 0.05, "HSE06": 0.02}}, {"line": "Zn 2p of atom 66", "is": "a metal with a share of the trapped electrons", "neighbours": "O at 1.96 and 2.01 Å; nearest metal Zn at 2.45 Å", "from_the_defect_Å": 1.54, "in_the_perfect_film": "O at 1.85, 1.93, 2.02 and 2.27 Å; nearest metal Zn at 2.79 Å", "moved_from_there_Å": 0.56, "s_electrons_gained_in_r²SCAN": 0.11, "initial-state_shift_in_r²SCAN_eV": 1.3, "of_which_the_change_from_the_perfect_film_eV": 1.04, "shift_with_the_hole_eV": {"r²SCAN": 0.53, "LAK": 0.52, "HSE06": 0.46}}, {"line": "Zn 2p of atom 29", "is": "a metal with a share of the trapped electrons", "neighbours": "O at 1.97, 2.02 and 2.18 Å; nearest metal Zn at 2.45 Å", "from_the_defect_Å": 1.6, "in_the_perfect_film": "O at 1.98, 2.01, 2.02, 2.07 and 2.30 Å; nearest metal Ga at 2.84 Å", "moved_from_there_Å": 0.52, "s_electrons_gained_in_r²SCAN": 0.11, "initial-state_shift_in_r²SCAN_eV": 0.9, "of_which_the_change_from_the_perfect_film_eV": 1.06, "shift_with_the_hole_eV": {"r²SCAN": 0.25, "LAK": 0.22, "HSE06": 0.18}}], "other_atoms_within_4_Å": {"columns": "the atom (and its neighbours), its distance from the defect in Å, its initial-state shift in r²SCAN, and the change in that from the perfect film, in eV", "rows": ["Zn 33 (3 O and 1 H, was 4 O) 1.76 0.44 0.21", "Zn 42 (3 O, was 4 O) 1.85 0.55 0.80", "Zn 46 (4 O, was 5 O) 2.04 0.23 0.76", "O 115 (Zn4, was GaZn3) 2.36 -0.21 0.07", "O 84 (Ga2Zn) 2.46 0.00 -0.09", "O 93 (Ga2Zn2) 2.52 0.03 0.18", "O 116 (GaZn3) 2.76 0.52 0.34", "O 138 (Zn4) 2.78 -0.31 0.13", "O 133 (Zn4) 2.81 0.08 0.15", "O 94 (Zn3) 2.81 -0.45 0.08", "O 73 (GaZn3) 2.83 0.26 0.16", "O 107 (GaZn3) 2.86 0.29 -0.04", "Zn 30 (4 O) 2.94 0.10 0.24", "Zn 59 (4 O) 2.96 -0.18 -0.14", "O 103 (GaZn2) 2.99 -0.37 0.14", "O 77 (Ga2Zn, was Ga2Zn2) 3.00 0.25 -0.39", "Ga 23 (4 O) 3.05 0.23 -0.17", "O 120 (GaZn2) 3.15 -0.35 0.03", "Zn 48 (4 O) 3.33 -0.32 -0.13", "O 90 (GaZn2, was GaZn3) 3.39 -0.33 -0.56", "Zn 61 (4 O) 3.44 -0.64 -0.24", "O 131 (Ga2Zn, was Ga2Zn2) 3.46 -0.04 -0.06", "Zn 47 (4 O) 3.60 0.24 0.10", "O 92 (Zn4) 3.72 0.13 -0.06", "Zn 44 (4 O) 3.73 -0.19 -0.31", "Zn 60 (4 O) 3.74 0.06 0.07", "Zn 27 (4 O) 3.95 -0.01 0.16", "O 86 (Zn3, was Zn4) 3.97 -0.70 -0.35", "O 80 (GaZn3, was Zn3) 3.99 -0.19 0.46"]}, "initial-state_shifts_in_r²SCAN_of_the_cell's_83_O": {"mean_change_from_the_perfect_film_of_the_18_within_4_Å_eV": 0.05, "greatest_eV": {"here": 1.14, "at_the_same_sites_in_the_perfect_film": 1.04}, "number_over_+0.8_eV": {"here": 3, "at_the_same_sites_in_the_perfect_film": 3}}, "rough_addition_to_the_shifts_beside_the_defect_if_it_were_alone,_with_no_background_or_free_carriers,_as_a_point_charge_in_the_film's_calculated_static_permittivity_eV": -0.26, "mean_seconds_for_one_hole_on_16_vCPUs,_with_the_last_two_starting_from_r²SCAN's_orbitals": {"the start in PBEsol": 209, "r²SCAN": 250, "LAK": 272, "HSE06": 2334}, "run_times": ["r²SCAN ground state, with core levels and field gradients, in VASP, 2 runs (156 atoms): 458 to 571 s each on 16 vCPUs (AMD EPYC).", "single points with a core hole in r²SCAN, then LAK, then HSE06, in VASP, 4 runs (156 atoms): 2,831 to 3,362 s each on 16 vCPUs (AMD EPYC).", "LAK ground state, with core levels and field gradients, in VASP (156 atoms): 417 s on 16 vCPUs (Intel Xeon).", "HSE06 ground state, with core levels and field gradients, in VASP (156 atoms): 1,875 s on 16 vCPUs (AMD EPYC)."]}